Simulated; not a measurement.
{"formula": "BeSiP2", "space_group": "I-42d", "property": "point defect", "of": {"defect": "Si on Be's site"}, "method": {"name": "HSE06 supercell at one k-point, with the atoms held where r²SCAN left them after a search in PBEsol, and corrected for its size", "program": "VASP 6.6.1, with our DFT code for the band gap and the permittivities, and pydefect 0.10.1 for the correction"}, "notes": ["Charges from +2 to 0 were calculated, in a supercell of 48 atoms whose images lie 9.6 Å apart. There, at one mean-value k-point, away from Γ, VASP relaxed seven defect structures with PBEsol, and then, with r²SCAN, the best at each charge that the defect held. A relaxation stops, often at its first step in the second functional, once it is predicted to gain under 4 meV more in the first or 8 meV in the second, and that gain is counted. One that runs out of steps may have up to 50 meV left. The size correction (after Kumagai and Oba) uses a static permittivity of 9.7 to 10.1 by axis.", "Only the nearest neighbours are listed, so longer bonds may be left out.", "The remaining notes are on the crystal's structure and ground state.", "The gap in r²SCAN is typically 20 to 30% too narrow, by our tests."], "caution": "Some of these results are doubtful; see the notes after them.", "values": {"host_band_gap_eV": 1.87, "stable_charges": [2, 1, 0], "further_charges_may_be_stable": true, "transition_levels": [{"charges": "+2/+1", "above_valence_band_eV": null, "below_conduction_band_eV": null}, {"charges": "+1/0", "above_valence_band_eV": null, "below_conduction_band_eV": null}]}, "structure": {"cell": {"a": 5.117, "c": 10.201}, "sites": [["Be", "4a", 0, 0, 0], ["Si", "4b", 0, 0, 0.5], ["P", "8d", 0.2367, 0.25, 0.125]], "relaxed_in": "r²SCAN", "starting_structure": "a calculated one from the Alexandria database"}, "ground_state": {"method": "r²SCAN", "program": "our DFT code", "energy_above_hull_meV_per_atom": 0, "magnetic_order": "none"}, "notes_on_the_results": {"notes": ["VASP then ran HSE06 on three of the defect's structures and on the perfect cell, with the atoms held. Those are the states that were stable in r²SCAN or might become so, and the hybrid hasn't tested any other charge. The valence-band top is the perfect cell's highest level, moved by r²SCAN's step from its k-point to the true top, and the gap of 1.9 eV is HSE06's by our DFT code.", "A carrier is widely spread in the hybrid. In so small a cell its exchange with itself and the size correction then make its level too deep, so that isn't settled.", "As the Fermi level rises through the gap, the defect's charge goes from +2 to +1, then 0. (+2/+1) isn't settled, and came out 1.50 eV above the valence-band top and 0.37 eV below the conduction-band bottom. (+1/0) isn't settled: at a charge of 0, a further electron may well be held like the one before it, but this method can't show by how much. It isn't known whether the defect can turn negative.", "Counting from the valence-band top, the study from r²SCAN's energies, in the same gap, has (+2/+1) at 1.54 eV; (+1/0) not settled.", "At a charge of +2, it has 4 P at 2.25 Å, where Be had 4 P at 2.17 Å. At a charge of +1, with one unpaired electron and 33% of the atoms' spin on one Si and one P, it has 4 P at 2.24 to 2.27 Å, where Be had 4 P at 2.17 Å.", "At a charge of +1 a carrier has a wide orbital, which in so small a cell gains up to 0.16 eV too much by exchange with itself, so it may be bound that much less.", "These further numbers aren't settled. By HSE06's own states, at +2, +1 and 0, (+1/0) lies 0.01 eV inside the conduction band. The energy of so spread an electron depends on the cell. At its one k-point, the perfect crystal's lowest empty level lies 0.66 eV above the conduction-band bottom, and the electron gains up to 0.16 eV by exchange with itself."], "on_the_method": {"known_error": "This sort of defect wasn't checked systematically, but donors' levels deeper than 0.1 eV were 0.3 eV from measured ones on average, and anion vacancies' 0.5 eV."}}, "run_times": {"this_property": ["Our DFT code, r²SCAN single point (8 atoms, 75 k-points): 4 s on 4 vCPUs (Intel Xeon 6975P-C).", "Our DFT code, HSE06 single point with band energies (8 atoms, 147 k-points, bands at 2 k-points): 4.2 min on 16 vCPUs (Intel Xeon).", "Our DFT code, r²SCAN single point with band energies (8 atoms, 147 k-points, bands at 4 k-points): 6 s on 4 vCPUs (Intel Xeon).", "Our DFT code, r²SCAN DFPT Γ-point phonons, permittivity and Born charges with their ground state (8 atoms, 200 k-points, 600-point k-mesh for the density and further k-points of its own for the field's response): 17 s on 16 vCPUs (AMD EPYC).", "pydefect, finite-size charge corrections, 8 runs: 2 to 3 s each on 4 vCPUs (AMD EPYC), summing to 21 s.", "Its runs, timed or not, include those on the perfect crystal, and the semilocal search for the defect's structures."]}}